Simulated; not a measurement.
{"formula": "TiSn6F16", "space_group": "C2/c", "property": "Mössbauer parameters", "of": {"nucleus": "119Sn"}, "method": {"name": "r²SCAN+rVV10", "program": "dft", "known_error": "In our tests its isomer shifts missed 27 measured ones by 0.12 mm/s on average, and its splittings were typically a quarter off, and too large for tin(II)."}, "notes": ["The parameters are for atoms at rest. Velocities are for the γ ray of 23.87 keV. The splitting has the sign of eQVzz, for the excited level's tabulated quadrupole moment Q of −132 mb (Stone, IAEA, INDC(NDS)-0833, 2021). A site's number counts its element's sites in the structure's order.", "The isomer shift is against CaSnO₃ or SnO₂, from the density at the nucleus by a straight line that is fitted to the measured shifts of 27 sites. How well it ranks similar crystals hasn't been tested.", "Spin–orbit coupling is left out, which can move the gradients at and beside Sn. In our tests it moved some heavy elements' by next to nothing, and Bi's in Bi₂Se₃ by over half.", "The remaining notes are on the crystal's structure and ground state.", "The gap of a halide in r²SCAN+rVV10 is typically 25 to 35% too narrow, by our tests."], "values": {"sites": {"Sn1": {"isomer_shift_mm_per_s": 3.46, "quadrupole_splitting_mm_per_s": 1.9, "Vzz_1e21_V_per_m2": -22.5, "asymmetry": 0.33, "Vzz_axis": "at 44° to its shortest bond (to F)"}, "Sn2": {"isomer_shift_mm_per_s": 3.67, "quadrupole_splitting_mm_per_s": 1.95, "Vzz_1e21_V_per_m2": -23.0, "asymmetry": 0.38, "Vzz_axis": "at 42° to its shortest bond (to F)"}, "Sn3": {"isomer_shift_mm_per_s": 3.96, "quadrupole_splitting_mm_per_s": 1.33, "Vzz_1e21_V_per_m2": -15.7, "asymmetry": 0.36, "Vzz_axis": "along b"}}, "mean_isomer_shift_mm_per_s": 3.7}, "structure": {"cell": {"a": 17.811, "b": 7.586, "c": 10.885, "beta": 90.97}, "sites": [["Ti", "4e", 0, 0.1709, 0.25], ["Sn", "8f", 0.0702, 0.331, 0.8929], ["Sn", "8f", 0.1437, 0.1048, 0.5295], ["Sn", "8f", 0.2073, 0.4103, 0.179], ["F", "8f", 0.0419, 0.1671, 0.093], ["F", "8f", 0.068, 0.346, 0.3008], ["F", "8f", 0.069, 0.0023, 0.797], ["F", "8f", 0.1307, 0.4947, 0.0116], ["F", "8f", 0.1504, 0.3594, 0.7504], ["F", "8f", 0.1607, 0.1593, 0.9541], ["F", "8f", 0.2202, 0.0068, 0.6575], ["F", "8f", 0.235, 0.1319, 0.4053]], "relaxed_in": "r²SCAN+rVV10", "starting_structure": "a calculated one from the Materials Project"}, "ground_state": {"method": "r²SCAN+rVV10", "program": "dft", "energy_above_hull_meV_per_atom": 0, "magnetic_order": "none"}, "notes_on_the_results": {"notes": ["By Löwdin's projections, Sn1's valence shell holds 1.75 s and 1.14 p electrons, of which the p orbital along the axis of Vzz holds 0.53 electrons, and the two across it 0.30 each on average; Sn2's valence shell holds 1.80 s and 1.07 p electrons, of which the p orbital along the axis of Vzz holds 0.50 electrons, and the two across it 0.28 each on average; Sn3's valence shell holds 1.83 s and 1.03 p electrons, of which the p orbital along the axis of Vzz holds 0.44 electrons, and the two across it 0.29 each on average. These counts move charge from anions to cations, so they compare only between sites with like neighbours, and to about 0.03 electron. In our tests such counts followed large changes of a gradient, but not always those of about 10%. In a few test crystals an s electron was worth about +3.6 mm/s of shift, and a p electron −0.4."]}, "run_times": {"this_property": ["r²SCAN+rVV10 single point with electric field gradients (46 atoms, 64 k-points): 30 s on 16 vCPUs (AMD EPYC).", "r²SCAN+rVV10 single point (46 atoms, 64 k-points): 44 s on 16 vCPUs (AMD EPYC).", "Together these used 20 vCPU-minutes."]}}